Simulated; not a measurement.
{"formula": "LiCaGa4", "space_group": "P-6m2", "property": "relaxed structure and formation energy", "method": {"name": "r²SCAN", "program": "dft", "known_error": "On alloys and other crystals with few anions or none in our tests, it missed measured formation enthalpies by 0.05 eV per atom and volumes by 1.5% on average. Its competing phases and elements may have used any of our builds. Put on one zero, their energies agreed within 0.13 meV per atom in nine of ten, but about one magnetic run in fifty ended in another state."}, "notes": ["A learned potential took the relaxation's first steps, and DFT finished it. No distortion of lower symmetry was looked for, except any that an order of spins or orbitals brings, so the crystal may be unstable against one.", "The hull is built from a list of measured and predicted phases of these elements, in the same method. Most of those were relaxed by a learned potential and then loosely by DFT, which in a few left the potential's cell as it was.", "The states at the Fermi level are averaged over about 0.1 eV.", "A label such as Ga1 counts that element's sites, in the structure's order.", "The formation energy is relative to bcc Li, fcc Ca and α-Ga.", "Our list of phases has no other structure of this formula, so none was compared."], "structure": {"cell": {"a": 4.328, "c": 7.034}, "sites": [["Li", "1a", 0, 0, 0], ["Ca", "1b", 0, 0, 0.5], ["Ga", "2h", "1/3", "2/3", 0.1901], ["Ga", "2i", "2/3", "1/3", 0.2601]], "relaxed_in": "r²SCAN", "before_relaxation": {"source": "a calculated one from the Alexandria database", "space_group": "P-6m2", "cell": {"a": 4.395, "c": 6.985}, "sites": [["Li", "1a", 0, 0, 0], ["Ca", "1b", 0, 0, 0.5], ["Ga", "2h", "1/3", "2/3", 0.1931], ["Ga", "2i", "2/3", "1/3", 0.2646]]}}, "values": {"formation_energy_eV_per_atom": -0.454, "energy_above_hull_meV_per_atom": 2, "cohesive_energy_eV_per_atom": 2.96, "band_gap_eV": 0.0, "states_at_fermi_level_per_eV_per_atom": 0.37, "unenhanced_sommerfeld_coefficient_mJ_per_K2_per_mol_of_atoms": 0.87, "density_g_per_cm3": 4.74, "volume_Å3_per_atom": 19.02, "magnetic_order": "none", "dimensions_of_bonding": 3, "is_polar": false, "nearest_neighbours_Å": {"Ga–Ga": 2.55, "Li–Ga": 2.83, "Ca–Ga": 3.02}, "neighbours": {"Li": "12 Ga (6 at 2.83 and 6 at 3.10 Å) and 2 Ca at 3.52 Å", "Ca": "12 Ga (6 at 3.02 and 6 at 3.32 Å) and 2 Li at 3.52 Å", "Ga1": "4 Ga (3 at 2.55 and 1 at 2.67 Å), 3 Li at 2.83 Å and 3 Ca at 3.32 Å", "Ga2": "3 Ga at 2.55 Å, 3 Ca at 3.02 Å and 3 Li at 3.10 Å"}, "lowest_mixture_of_other_formulas": [{"formula": "CaGa4", "space_group": "I4/mmm", "share_of_atoms": 0.379, "formation_energy_eV_per_atom": -0.422, "structure_is_from": "the Materials Project"}, {"formula": "Li11Ga12", "space_group": "Pm", "share_of_atoms": 0.348, "formation_energy_eV_per_atom": -0.379, "structure_is_from": "our own calculations"}, {"formula": "CaGa2", "space_group": "P6_3/mmc", "share_of_atoms": 0.273, "formation_energy_eV_per_atom": -0.601, "structure_is_from": "the Materials Project"}], "energy_above_that_mixture_meV_per_atom": 2}, "notes_on_the_results": {"notes": ["The relaxed crystal is itself among the listed phases, one from Alexandria.", "No moments survive from a start with parallel spins."]}, "run_times": {"relaxation_and_ground_state": ["The learned potential PET-MAD, first guess at the structure, which DFT may not use (6 atoms): 7 s on 4 vCPUs (AMD EPYC).", "r²SCAN single point, 4 runs (6 atoms): from 4 s (320 k-points, light settings) to 13 s (1,008 k-points) on 4 vCPUs, summing to 30 s.", "r²SCAN relaxation (6 atoms, 486 k-points, 5 steps): 16 s on 4 vCPUs (Intel Xeon Platinum 8488C).", "r²SCAN single point with band energies (6 atoms, 486 k-points, bands at 174 k-points): 9 s on 4 vCPUs (AMD EPYC 9R45).", "Together these used 4.1 vCPU-minutes."]}}